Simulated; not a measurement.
{"series": "dissociative adsorption, as the site's atoms change (reaction: SiCl₄(g) → SiCl₃* + Cl*; crystal: Si; face: (001)-2×1; cover of the other sites: H; site: the two atoms of one dimer)", "what_changes": "the site's atoms", "about": "These values are gathered from the members' own records, and the series may have further members that aren't given here. A pair of members is compared in the methods that have both. The methods disagree on it if two put it in opposite orders, each by more than any stated margin, and it's otherwise too close to tell if one is within that margin. Signs are counted likewise. A percentage is null where the mean size is within the margin. Agreement between methods doesn't show that they're right.", "quantities": [{"quantity": "the barrier from the lowest earlier minimum on the surface to the saddle, in eV", "methods_and_checks": [{"for": ["at the two atoms of one dimer (bare Ge and bare Ge)", "at the two atoms of one dimer (bare Si and bare Si)"], "about": "Plane-wave PAW DFT on slabs in the DFT code, with no zero-point terms. A learned potential proposed the structures, r²SCAN+rVV10 converged them, and any other method is a single point on those. This sort of step missed our check against measurements. Against 3 measured activation energies of hydrides' and HCl's sticking on Si(001) and Ge(001), with zero-point terms added and the lowest of our mechanisms for each, r²SCAN+rVV10 was off by 0.33 eV on average (98% of their mean size), and too low in each. On the same structures the error was 0.26 eV (77%) in HSE06-D3(BJ), 0.21 eV (62%) in rev-vdW-DF2, 0.19 eV (57%) in RPBE. An apparent activation energy of sticking is only a rough measure of the saddle's energy from the gas. RPBE has no dispersion term, so can put a state that dispersion binds, as it does a large adsorbed molecule, far too high. The methods' agreement is therefore also counted without it. A value “on a cluster” is a hybrid's on the slab, corrected to the named method on a cluster that is cut from it, and so isn't independent of that hybrid's."}, {"for": ["at the two atoms of one dimer (bare Si and bare Ge)"], "about": "Plane-wave PAW DFT on slabs in the DFT code, with no zero-point terms. A learned potential proposed the structures, r²SCAN+rVV10 converged them, and any other method is a single point on those. This sort of step missed our check against measurements. Against 3 measured activation energies of hydrides' and HCl's sticking on Si(001) and Ge(001), with zero-point terms added and the lowest of our mechanisms for each, r²SCAN+rVV10 was off by 0.33 eV on average (98% of their mean size), and too low in each. On the same structures the error was 0.26 eV (77%) in HSE06-D3(BJ), 0.21 eV (62%) in rev-vdW-DF2, 0.19 eV (57%) in RPBE. An apparent activation energy of sticking is only a rough measure of the saddle's energy from the gas. RPBE has no dispersion term, so can put a state that dispersion binds, as it does a large adsorbed molecule, far too high. The methods' agreement is therefore also counted without it."}], "members": [{"member": "at the two atoms of one dimer (bare Ge and bare Ge)", "r²SCAN+rVV10": 0.53, "HSE06-D3(BJ)": 0.52, "rev-vdW-DF2": 0.52, "RPBE": 0.64, "ωB97M-V on a cluster": 0.62}, {"member": "at the two atoms of one dimer (bare Si and bare Ge)", "r²SCAN+rVV10": 0.36, "HSE06-D3(BJ)": 0.35, "rev-vdW-DF2": 0.37, "RPBE": 0.52, "ωB97M-V": 0.41}, {"member": "at the two atoms of one dimer (bare Si and bare Si)", "r²SCAN+rVV10": 0.34, "HSE06-D3(BJ)": 0.3, "rev-vdW-DF2": 0.31, "RPBE": 0.47, "ωB97M-V on a cluster": 0.37}], "agreement": {"margin": 0.03, "all methods but RPBE and ωB97M-V on a cluster": {"on_each_member's_sign": {"agree": 3, "disagree": 0}, "on_each_pair's_order": {"agree": 2, "disagree": 0, "too_close_to_tell": 1}}, "all methods": {"on_each_member's_sign": {"agree": 3, "disagree": 0}, "on_each_pair's_order": {"agree": 2, "disagree": 0, "too_close_to_tell": 1}}, "HSE06-D3(BJ) against r²SCAN+rVV10": {"on_each_member's_sign": {"agree": 3, "disagree": 0}, "on_each_pair's_order": {"agree": 2, "disagree": 0, "too_close_to_tell": 1}, "mean_difference": -0.02, "mean_absolute_difference_as_percent_of_the_mean_size": 4.9, "mean_absolute_difference_in_changes_between_members_as_percent_of_their_mean_size": 15.8}, "rev-vdW-DF2 against r²SCAN+rVV10": {"on_each_member's_sign": {"agree": 3, "disagree": 0}, "on_each_pair's_order": {"agree": 2, "disagree": 0, "too_close_to_tell": 1}, "mean_difference": -0.01, "mean_absolute_difference_as_percent_of_the_mean_size": 4.1, "mean_absolute_difference_in_changes_between_members_as_percent_of_their_mean_size": 21.1}, "RPBE against r²SCAN+rVV10": {"on_each_member's_sign": {"agree": 3, "disagree": 0}, "on_each_pair's_order": {"agree": 2, "disagree": 0, "too_close_to_tell": 1}, "mean_difference": 0.133, "mean_absolute_difference_as_percent_of_the_mean_size": 32.5, "mean_absolute_difference_in_changes_between_members_as_percent_of_their_mean_size": 26.3}, "ωB97M-V on a cluster against r²SCAN+rVV10": {"on_each_member's_sign": {"agree": 2, "disagree": 0}, "on_each_pair's_order": {"agree": 1, "disagree": 0}, "mean_difference": 0.06, "mean_absolute_difference_as_percent_of_the_mean_size": 13.8, "mean_absolute_difference_in_changes_between_members_as_percent_of_their_mean_size": 31.6}}}, {"quantity": "the largest rise on the whole way from the reactants to the products, any desorption included, in eV", "methods_and_checks": [{"for": ["at the two atoms of one dimer (bare Ge and bare Ge)", "at the two atoms of one dimer (bare Si and bare Si)"], "about": "Plane-wave PAW DFT on slabs in the DFT code, with no zero-point terms. A learned potential proposed the structures, r²SCAN+rVV10 converged them, and any other method is a single point on those. This sort of step missed our check against measurements. Against 3 measured activation energies of hydrides' and HCl's sticking on Si(001) and Ge(001), with zero-point terms added and the lowest of our mechanisms for each, r²SCAN+rVV10 was off by 0.33 eV on average (98% of their mean size), and too low in each. On the same structures the error was 0.26 eV (77%) in HSE06-D3(BJ), 0.21 eV (62%) in rev-vdW-DF2, 0.19 eV (57%) in RPBE. An apparent activation energy of sticking is only a rough measure of the saddle's energy from the gas. RPBE has no dispersion term, so can put a state that dispersion binds, as it does a large adsorbed molecule, far too high. The methods' agreement is therefore also counted without it. A value “on a cluster” is a hybrid's on the slab, corrected to the named method on a cluster that is cut from it, and so isn't independent of that hybrid's."}, {"for": ["at the two atoms of one dimer (bare Si and bare Ge)"], "about": "Plane-wave PAW DFT on slabs in the DFT code, with no zero-point terms. A learned potential proposed the structures, r²SCAN+rVV10 converged them, and any other method is a single point on those. This sort of step missed our check against measurements. Against 3 measured activation energies of hydrides' and HCl's sticking on Si(001) and Ge(001), with zero-point terms added and the lowest of our mechanisms for each, r²SCAN+rVV10 was off by 0.33 eV on average (98% of their mean size), and too low in each. On the same structures the error was 0.26 eV (77%) in HSE06-D3(BJ), 0.21 eV (62%) in rev-vdW-DF2, 0.19 eV (57%) in RPBE. An apparent activation energy of sticking is only a rough measure of the saddle's energy from the gas. RPBE has no dispersion term, so can put a state that dispersion binds, as it does a large adsorbed molecule, far too high. The methods' agreement is therefore also counted without it."}], "members": [{"member": "at the two atoms of one dimer (bare Ge and bare Ge)", "r²SCAN+rVV10": 0.53, "HSE06-D3(BJ)": 0.52, "rev-vdW-DF2": 0.52, "RPBE": 0.92, "ωB97M-V on a cluster": 0.62}, {"member": "at the two atoms of one dimer (bare Si and bare Ge)", "r²SCAN+rVV10": 0.36, "HSE06-D3(BJ)": 0.35, "rev-vdW-DF2": 0.37, "RPBE": 0.72, "ωB97M-V": 0.41}, {"member": "at the two atoms of one dimer (bare Si and bare Si)", "r²SCAN+rVV10": 0.34, "HSE06-D3(BJ)": 0.3, "rev-vdW-DF2": 0.31, "RPBE": 0.67, "ωB97M-V on a cluster": 0.37}], "agreement": {"margin": 0.03, "all methods but RPBE and ωB97M-V on a cluster": {"on_each_member's_sign": {"agree": 3, "disagree": 0}, "on_each_pair's_order": {"agree": 2, "disagree": 0, "too_close_to_tell": 1}}, "all methods": {"on_each_member's_sign": {"agree": 3, "disagree": 0}, "on_each_pair's_order": {"agree": 2, "disagree": 0, "too_close_to_tell": 1}}, "HSE06-D3(BJ) against r²SCAN+rVV10": {"on_each_member's_sign": {"agree": 3, "disagree": 0}, "on_each_pair's_order": {"agree": 2, "disagree": 0, "too_close_to_tell": 1}, "mean_difference": -0.02, "mean_absolute_difference_as_percent_of_the_mean_size": 4.9, "mean_absolute_difference_in_changes_between_members_as_percent_of_their_mean_size": 15.8}, "rev-vdW-DF2 against r²SCAN+rVV10": {"on_each_member's_sign": {"agree": 3, "disagree": 0}, "on_each_pair's_order": {"agree": 2, "disagree": 0, "too_close_to_tell": 1}, "mean_difference": -0.01, "mean_absolute_difference_as_percent_of_the_mean_size": 4.1, "mean_absolute_difference_in_changes_between_members_as_percent_of_their_mean_size": 21.1}, "RPBE against r²SCAN+rVV10": {"on_each_member's_sign": {"agree": 3, "disagree": 0}, "on_each_pair's_order": {"agree": 2, "disagree": 0, "too_close_to_tell": 1}, "mean_difference": 0.36, "mean_absolute_difference_as_percent_of_the_mean_size": 87.8, "mean_absolute_difference_in_changes_between_members_as_percent_of_their_mean_size": 31.6}, "ωB97M-V on a cluster against r²SCAN+rVV10": {"on_each_member's_sign": {"agree": 2, "disagree": 0}, "on_each_pair's_order": {"agree": 1, "disagree": 0}, "mean_difference": 0.06, "mean_absolute_difference_as_percent_of_the_mean_size": 13.8, "mean_absolute_difference_in_changes_between_members_as_percent_of_their_mean_size": 31.6}}}, {"quantity": "the saddle's energy from the gas, in eV", "methods_and_checks": [{"for": ["at the two atoms of one dimer (bare Ge and bare Ge)", "at the two atoms of one dimer (bare Si and bare Si)"], "about": "Plane-wave PAW DFT on slabs in the DFT code, with no zero-point terms. A learned potential proposed the structures, r²SCAN+rVV10 converged them, and any other method is a single point on those. This sort of step missed our check against measurements. Against 3 measured activation energies of hydrides' and HCl's sticking on Si(001) and Ge(001), with zero-point terms added and the lowest of our mechanisms for each, r²SCAN+rVV10 was off by 0.33 eV on average (98% of their mean size), and too low in each. On the same structures the error was 0.26 eV (77%) in HSE06-D3(BJ), 0.21 eV (62%) in rev-vdW-DF2, 0.19 eV (57%) in RPBE. An apparent activation energy of sticking is only a rough measure of the saddle's energy from the gas. RPBE has no dispersion term, so can put a state that dispersion binds, as it does a large adsorbed molecule, far too high. The methods' agreement is therefore also counted without it. A value “on a cluster” is a hybrid's on the slab, corrected to the named method on a cluster that is cut from it, and so isn't independent of that hybrid's."}, {"for": ["at the two atoms of one dimer (bare Si and bare Ge)"], "about": "Plane-wave PAW DFT on slabs in the DFT code, with no zero-point terms. A learned potential proposed the structures, r²SCAN+rVV10 converged them, and any other method is a single point on those. This sort of step missed our check against measurements. Against 3 measured activation energies of hydrides' and HCl's sticking on Si(001) and Ge(001), with zero-point terms added and the lowest of our mechanisms for each, r²SCAN+rVV10 was off by 0.33 eV on average (98% of their mean size), and too low in each. On the same structures the error was 0.26 eV (77%) in HSE06-D3(BJ), 0.21 eV (62%) in rev-vdW-DF2, 0.19 eV (57%) in RPBE. An apparent activation energy of sticking is only a rough measure of the saddle's energy from the gas. RPBE has no dispersion term, so can put a state that dispersion binds, as it does a large adsorbed molecule, far too high. The methods' agreement is therefore also counted without it."}], "members": [{"member": "at the two atoms of one dimer (bare Ge and bare Ge)", "r²SCAN+rVV10": 0.11, "HSE06-D3(BJ)": -0.07, "rev-vdW-DF2": 0.11, "RPBE": 0.92, "ωB97M-V on a cluster": 0.05}, {"member": "at the two atoms of one dimer (bare Si and bare Ge)", "r²SCAN+rVV10": -0.03, "HSE06-D3(BJ)": -0.21, "rev-vdW-DF2": -0.03, "RPBE": 0.72, "ωB97M-V": -0.12}, {"member": "at the two atoms of one dimer (bare Si and bare Si)", "r²SCAN+rVV10": -0.03, "HSE06-D3(BJ)": -0.25, "rev-vdW-DF2": -0.07, "RPBE": 0.67, "ωB97M-V on a cluster": -0.15}], "agreement": {"margin": 0.03, "all methods but RPBE and ωB97M-V on a cluster": {"on_each_member's_sign": {"agree": 0, "disagree": 1, "too_close_to_tell": 2}, "on_each_pair's_order": {"agree": 2, "disagree": 0, "too_close_to_tell": 1}}, "all methods": {"on_each_member's_sign": {"agree": 0, "disagree": 3}, "on_each_pair's_order": {"agree": 2, "disagree": 0, "too_close_to_tell": 1}}, "HSE06-D3(BJ) against r²SCAN+rVV10": {"on_each_member's_sign": {"agree": 0, "disagree": 1, "too_close_to_tell": 2}, "on_each_pair's_order": {"agree": 2, "disagree": 0, "too_close_to_tell": 1}, "mean_difference": -0.193, "mean_absolute_difference_as_percent_of_the_mean_size": 341.2, "mean_absolute_difference_in_changes_between_members_as_percent_of_their_mean_size": 28.6}, "rev-vdW-DF2 against r²SCAN+rVV10": {"on_each_member's_sign": {"agree": 1, "disagree": 0, "too_close_to_tell": 2}, "on_each_pair's_order": {"agree": 2, "disagree": 0, "too_close_to_tell": 1}, "mean_difference": -0.0133, "mean_absolute_difference_as_percent_of_the_mean_size": 23.5, "mean_absolute_difference_in_changes_between_members_as_percent_of_their_mean_size": 28.6}, "RPBE against r²SCAN+rVV10": {"on_each_member's_sign": {"agree": 1, "disagree": 0, "too_close_to_tell": 2}, "on_each_pair's_order": {"agree": 2, "disagree": 0, "too_close_to_tell": 1}, "mean_difference": 0.753, "mean_absolute_difference_as_percent_of_the_mean_size": 1329.4, "mean_absolute_difference_in_changes_between_members_as_percent_of_their_mean_size": 78.6}, "ωB97M-V on a cluster against r²SCAN+rVV10": {"on_each_member's_sign": {"agree": 1, "disagree": 0, "too_close_to_tell": 1}, "on_each_pair's_order": {"agree": 1, "disagree": 0}, "mean_difference": -0.09, "mean_absolute_difference_as_percent_of_the_mean_size": 128.6, "mean_absolute_difference_in_changes_between_members_as_percent_of_their_mean_size": 42.9}}}, {"quantity": "the adsorption energy, in eV", "methods_and_checks": [{"for": ["at the two atoms of one dimer (bare Ge and bare Ge)", "at the two atoms of one dimer (bare Si and bare Si)"], "about": "Plane-wave PAW DFT on slabs in the DFT code, with no zero-point terms. A learned potential proposed the structures, r²SCAN+rVV10 converged them, and any other method is a single point on those. This sort of step missed our check against measurements. Against 3 measured activation energies of hydrides' and HCl's sticking on Si(001) and Ge(001), with zero-point terms added and the lowest of our mechanisms for each, r²SCAN+rVV10 was off by 0.33 eV on average (98% of their mean size), and too low in each. On the same structures the error was 0.26 eV (77%) in HSE06-D3(BJ), 0.21 eV (62%) in rev-vdW-DF2, 0.19 eV (57%) in RPBE. An apparent activation energy of sticking is only a rough measure of the saddle's energy from the gas. RPBE has no dispersion term, so can put a state that dispersion binds, as it does a large adsorbed molecule, far too high. The methods' agreement is therefore also counted without it. A value “on a cluster” is a hybrid's on the slab, corrected to the named method on a cluster that is cut from it, and so isn't independent of that hybrid's."}, {"for": ["at the two atoms of one dimer (bare Si and bare Ge)"], "about": "Plane-wave PAW DFT on slabs in the DFT code, with no zero-point terms. A learned potential proposed the structures, r²SCAN+rVV10 converged them, and any other method is a single point on those. This sort of step missed our check against measurements. Against 3 measured activation energies of hydrides' and HCl's sticking on Si(001) and Ge(001), with zero-point terms added and the lowest of our mechanisms for each, r²SCAN+rVV10 was off by 0.33 eV on average (98% of their mean size), and too low in each. On the same structures the error was 0.26 eV (77%) in HSE06-D3(BJ), 0.21 eV (62%) in rev-vdW-DF2, 0.19 eV (57%) in RPBE. An apparent activation energy of sticking is only a rough measure of the saddle's energy from the gas. RPBE has no dispersion term, so can put a state that dispersion binds, as it does a large adsorbed molecule, far too high. The methods' agreement is therefore also counted without it."}], "members": [{"member": "at the two atoms of one dimer (bare Ge and bare Ge)", "r²SCAN+rVV10": -0.42, "HSE06-D3(BJ)": -0.59, "rev-vdW-DF2": -0.42, "RPBE": 0.28, "ωB97M-V on a cluster": -0.56}, {"member": "at the two atoms of one dimer (bare Si and bare Ge)", "r²SCAN+rVV10": -0.4, "HSE06-D3(BJ)": -0.57, "rev-vdW-DF2": -0.4, "RPBE": 0.2, "ωB97M-V": -0.52}, {"member": "at the two atoms of one dimer (bare Si and bare Si)", "r²SCAN+rVV10": -0.37, "HSE06-D3(BJ)": -0.55, "rev-vdW-DF2": -0.39, "RPBE": 0.2, "ωB97M-V on a cluster": -0.51}], "agreement": {"margin": 0.03, "all methods but RPBE and ωB97M-V on a cluster": {"on_each_member's_sign": {"agree": 3, "disagree": 0}, "on_each_pair's_order": {"agree": 0, "disagree": 0, "too_close_to_tell": 3}}, "all methods": {"on_each_member's_sign": {"agree": 0, "disagree": 3}, "on_each_pair's_order": {"agree": 0, "disagree": 1, "too_close_to_tell": 2}}, "HSE06-D3(BJ) against r²SCAN+rVV10": {"on_each_member's_sign": {"agree": 3, "disagree": 0}, "on_each_pair's_order": {"agree": 1, "disagree": 0, "too_close_to_tell": 2}, "mean_difference": -0.173, "mean_absolute_difference_as_percent_of_the_mean_size": 43.7, "mean_absolute_difference_in_changes_between_members_as_percent_of_their_mean_size": 20.0}, "rev-vdW-DF2 against r²SCAN+rVV10": {"on_each_member's_sign": {"agree": 3, "disagree": 0}, "on_each_pair's_order": {"agree": 0, "disagree": 0, "too_close_to_tell": 3}, "mean_difference": -0.00667, "mean_absolute_difference_as_percent_of_the_mean_size": 1.7, "mean_absolute_difference_in_changes_between_members_as_percent_of_their_mean_size": 40.0}, "RPBE against r²SCAN+rVV10": {"on_each_member's_sign": {"agree": 0, "disagree": 3}, "on_each_pair's_order": {"agree": 0, "disagree": 1, "too_close_to_tell": 2}, "mean_difference": 0.623, "mean_absolute_difference_as_percent_of_the_mean_size": 157.1, "mean_absolute_difference_in_changes_between_members_as_percent_of_their_mean_size": 260.0}, "ωB97M-V on a cluster against r²SCAN+rVV10": {"on_each_member's_sign": {"agree": 2, "disagree": 0}, "on_each_pair's_order": {"agree": 1, "disagree": 0}, "mean_difference": -0.14, "mean_absolute_difference_as_percent_of_the_mean_size": 35.4, "mean_absolute_difference_in_changes_between_members_as_percent_of_their_mean_size": 0.0}}}, {"quantity": "the reaction energy, in eV", "methods_and_checks": [{"for": ["at the two atoms of one dimer (bare Ge and bare Ge)", "at the two atoms of one dimer (bare Si and bare Si)"], "about": "Plane-wave PAW DFT on slabs in the DFT code, with no zero-point terms. A learned potential proposed the structures, r²SCAN+rVV10 converged them, and any other method is a single point on those. This sort of step missed our check against measurements. Against 3 measured activation energies of hydrides' and HCl's sticking on Si(001) and Ge(001), with zero-point terms added and the lowest of our mechanisms for each, r²SCAN+rVV10 was off by 0.33 eV on average (98% of their mean size), and too low in each. On the same structures the error was 0.26 eV (77%) in HSE06-D3(BJ), 0.21 eV (62%) in rev-vdW-DF2, 0.19 eV (57%) in RPBE. An apparent activation energy of sticking is only a rough measure of the saddle's energy from the gas. RPBE has no dispersion term, so can put a state that dispersion binds, as it does a large adsorbed molecule, far too high. The methods' agreement is therefore also counted without it. A value “on a cluster” is a hybrid's on the slab, corrected to the named method on a cluster that is cut from it, and so isn't independent of that hybrid's."}, {"for": ["at the two atoms of one dimer (bare Si and bare Ge)"], "about": "Plane-wave PAW DFT on slabs in the DFT code, with no zero-point terms. A learned potential proposed the structures, r²SCAN+rVV10 converged them, and any other method is a single point on those. This sort of step missed our check against measurements. Against 3 measured activation energies of hydrides' and HCl's sticking on Si(001) and Ge(001), with zero-point terms added and the lowest of our mechanisms for each, r²SCAN+rVV10 was off by 0.33 eV on average (98% of their mean size), and too low in each. On the same structures the error was 0.26 eV (77%) in HSE06-D3(BJ), 0.21 eV (62%) in rev-vdW-DF2, 0.19 eV (57%) in RPBE. An apparent activation energy of sticking is only a rough measure of the saddle's energy from the gas. RPBE has no dispersion term, so can put a state that dispersion binds, as it does a large adsorbed molecule, far too high. The methods' agreement is therefore also counted without it."}], "members": [{"member": "at the two atoms of one dimer (bare Ge and bare Ge)", "r²SCAN+rVV10": -1.83, "HSE06-D3(BJ)": -2.08, "rev-vdW-DF2": -1.62, "RPBE": -0.8, "ωB97M-V on a cluster": -1.98}, {"member": "at the two atoms of one dimer (bare Si and bare Ge)", "r²SCAN+rVV10": -2.36, "HSE06-D3(BJ)": -2.61, "rev-vdW-DF2": -2.16, "RPBE": -1.24, "ωB97M-V": -2.56}, {"member": "at the two atoms of one dimer (bare Si and bare Si)", "r²SCAN+rVV10": -2.6, "HSE06-D3(BJ)": -2.86, "rev-vdW-DF2": -2.47, "RPBE": -1.54, "ωB97M-V on a cluster": -2.76}], "agreement": {"margin": 0.03, "all methods but RPBE and ωB97M-V on a cluster": {"on_each_member's_sign": {"agree": 3, "disagree": 0}, "on_each_pair's_order": {"agree": 3, "disagree": 0}}, "all methods": {"on_each_member's_sign": {"agree": 3, "disagree": 0}, "on_each_pair's_order": {"agree": 3, "disagree": 0}}, "HSE06-D3(BJ) against r²SCAN+rVV10": {"on_each_member's_sign": {"agree": 3, "disagree": 0}, "on_each_pair's_order": {"agree": 3, "disagree": 0}, "mean_difference": -0.253, "mean_absolute_difference_as_percent_of_the_mean_size": 11.2, "mean_absolute_difference_in_changes_between_members_as_percent_of_their_mean_size": 1.3}, "rev-vdW-DF2 against r²SCAN+rVV10": {"on_each_member's_sign": {"agree": 3, "disagree": 0}, "on_each_pair's_order": {"agree": 3, "disagree": 0}, "mean_difference": 0.18, "mean_absolute_difference_as_percent_of_the_mean_size": 8.0, "mean_absolute_difference_in_changes_between_members_as_percent_of_their_mean_size": 10.4}, "RPBE against r²SCAN+rVV10": {"on_each_member's_sign": {"agree": 3, "disagree": 0}, "on_each_pair's_order": {"agree": 3, "disagree": 0}, "mean_difference": 1.07, "mean_absolute_difference_as_percent_of_the_mean_size": 47.3, "mean_absolute_difference_in_changes_between_members_as_percent_of_their_mean_size": 11.7}, "ωB97M-V on a cluster against r²SCAN+rVV10": {"on_each_member's_sign": {"agree": 2, "disagree": 0}, "on_each_pair's_order": {"agree": 1, "disagree": 0}, "mean_difference": -0.155, "mean_absolute_difference_as_percent_of_the_mean_size": 7.0, "mean_absolute_difference_in_changes_between_members_as_percent_of_their_mean_size": 1.3}}}]}